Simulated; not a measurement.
{"formula": "BaSi2O5", "space_group": "C2/c", "property": "point defect", "of": {"defect": "interstitial O"}, "method": {"name": "r²SCAN supercell at one k-point, searched from several starting structures in PBEsol, relaxed in VASP, given its energies by single points in our DFT code, corrected for its size, and set against HSE06's band edges", "program": "VASP 6.6.1 for the supercells' structures, with our DFT code for their energies, our DFT code for the band edges and the permittivity, and pydefect 0.10.1 for the correction", "known_error": "This sort of defect wasn't checked systematically, but donors' levels deeper than 0.1 eV were 0.4 eV from measured ones on average, and anion vacancies' 0.6 eV; formation energies were 0.5 eV off for Schottky and Frenkel pairs, nearly all in halides, and a like calculation of neutral oxygen vacancies was 0.8 eV off. All those tests but the oxygen vacancies' had VASP's energies for the supercells, and not our DFT code's. The cells weren't relaxed again in our DFT code, which would usually change the energies only slightly. A capture's relaxation and emission peak are more sensitive to that."}, "notes": ["Charges from +2 to −2 were calculated, in a supercell of 96 atoms whose images lie 9.3 Å apart. There, at one mean-value k-point, away from Γ, VASP relaxed 16 defect structures with PBEsol, and then, with r²SCAN, the best at each charge that the defect held. A relaxation stops, often at its first step in the second functional, once it is predicted to gain under 4 meV more in the first or 8 meV in the second, and that gain is counted. One that runs out of steps may have up to 50 meV left. The size correction (after Kumagai and Oba) uses a static permittivity of 6.7 to 9.2 by axis.", "The remaining notes are on the crystal's structure and ground state.", "The gap in r²SCAN is typically 20 to 30% too narrow, by our tests."], "caution": "Some of these results are doubtful; see the notes after them.", "values": {"host_band_gap_eV": 6.57, "stable_charges": [2, 1, 0, -1, -2], "transition_levels": [{"charges": "+2/+1", "above_valence_band_eV": 0.31, "below_conduction_band_eV": 6.26}, {"charges": "+1/0", "above_valence_band_eV": 1.43, "below_conduction_band_eV": 5.14}, {"charges": "0/-1", "above_valence_band_eV": 3.06, "below_conduction_band_eV": 3.52}, {"charges": "-1/-2", "above_valence_band_eV": 3.26, "below_conduction_band_eV": 3.31}], "formation_energy_with_fermi_level_at_valence_band_top_eV": {"+2": 0.72, "+1": 1.03, "0": 2.46, "-1": 5.51, "-2": 8.77}, "formation_energy_with_fermi_level_in_mid_gap_eV": 2.2, "growth_for_these_energies": {"favours_the_defect": "most", "chemical_potentials_from_elements_at_0_K_eV": {"O": -1.1}, "in_equilibrium_with": ["O₂ gas at 1000 K and 1 bar"]}, "opposite_growth": {"chemical_potentials_from_elements_at_0_K_eV": {"O": -4.55}, "in_equilibrium_with": ["elemental Si", "solid Ba₂Si₃O₈ from the Materials Project"], "adds_to_formation_energy_eV": 3.45}, "unpaired_electrons": {"+2": 0, "+1": 1, "0": 0, "-1": 1, "-2": 0}, "capture_of_a_carrier": {"charge_before": -1, "captures": "electron", "zero_phonon_line_eV": 3.31, "relaxation_energy_eV": 2.61, "mean_phonon_energy_meV": null, "huang_rhys_factor": null, "classical_barrier_to_nonradiative_capture_eV": null, "emission_peak_if_radiative_eV": null, "emission_width_at_300_K_eV": null}}, "structure": {"cell": {"a": 23.231, "b": 4.657, "c": 13.655, "beta": 97.53}, "sites": [["Ba", "4a", 0, 0, 0], ["Ba", "8f", 0.1638, 0.4523, 0.4362], ["Si", "8f", 0.0664, 0.1069, 0.7711], ["Si", "8f", 0.1022, 0.4116, 0.1504], ["Si", "8f", 0.237, 0.3758, 0.1795], ["O", "4e", 0, 0.77, 0.25], ["O", "8f", 0.0705, 0.4665, 0.5498], ["O", "8f", 0.0693, 0.1217, 0.1807], ["O", "8f", 0.0864, 0.0064, 0.3789], ["O", "8f", 0.1077, 0.3792, 0.7476], ["O", "8f", 0.1687, 0.322, 0.1355], ["O", "8f", 0.2297, 0.0072, 0.9061], ["O", "8f", 0.2369, 0.4354, 0.7806]], "relaxed_in": "r²SCAN", "starting_structure": "a measured one from the Crystallography Open Database"}, "ground_state": {"method": "r²SCAN", "program": "our DFT code", "energy_above_hull_meV_per_atom": 0, "magnetic_order": "none"}, "notes_on_the_results": {"notes": ["Aligned by the mean electrostatic potential, HSE06's valence-band top lies 0.81 eV below r²SCAN's, and its conduction-band bottom 0.31 eV above r²SCAN's, whose gap is 5.45 eV with the supercell's settings. Unless it is said below, a deep level stays put while those edges move, so its depth changes by that edge's shift.", "The formation energies and levels are from single points in our DFT code with r²SCAN, at the same k-point, on the structures that VASP relaxed: the perfect cell's and the defect's at charges of +2, +1, 0, −1 and −2. The elements' energies are our DFT code's too, as the chemical potentials are. The structures, the spins, the orbitals that decide which states count and the relaxation that follows a capture are VASP's. So are r²SCAN's own gap and band edges above, and the energy by which the perfect crystal traps a carrier, which therefore compares only roughly with the energies here.", "At a charge of −2, it has 2 Si at 1.76 Å and 1 Ba at 2.55 Å, and one O atom has moved 0.8 Å away from it. At a charge of −1, with one unpaired electron and 93% of the atoms' spin on two O, it has 1 Si at 1.70 Å. At a charge of 0, it has 1 O at 1.54 Å and 1 Si at 1.66 Å, and one O atom has moved 0.8 Å away from it. At a charge of +1, with one unpaired electron and 81% of the atoms' spin on two O, it has 1 O at 1.38 Å. At a charge of +2, it has 2 O at 1.44 to 1.47 Å, and 2 O atoms have moved 0.7 Å off their sites.", "From its element at 0 K, whatever else that would form, it costs 1.10 eV less.", "At a charge of −1 the defect can capture an electron from the conduction-band bottom, which frees 3.31 eV. The atoms then rearrange, by 20.5 amu^½ Å in mass-weighted distance, and give 2.61 eV to phonons, so the emission peaks at 0.71 eV. Of that relaxation, 0.43 eV is the correction for the cell's size, mostly for the ions' polarisation beyond it. The motion and its forces are only those within the cell. An atom moves by 1.5 Å or more, so that distance is too long if a like site lies nearer. By the forces that set off that motion, the phonons' mean energy is 59 meV, and so the Huang–Rhys factor is 44. That makes the band 0.92 eV wide at half its height in the cold, and 1.02 eV at 300 K. The two states' parabolas cross 0.05 eV up, which is the classical barrier to capture without light. Any error in HSE06's gap passes into these energies. One pair of parabolas doesn't describe so long a move, so the phonons' energy, the Huang–Rhys factor and the barrier can't be trusted. By these energies so much of what the capture frees goes to phonons that it would hardly give light, so its peak and width are only for information. In our tests in GaN, this method's emission peaks were 0.15 to 0.9 eV too low.", "O₂ is taken as no richer than at 1000 K and 1 bar, and all else is at 0 K. With the Fermi level less than 2.19 eV below the conduction-band bottom its energy is below zero, so it would form until it had pushed the Fermi level back.", "The level (+2/+1) lies inside r²SCAN's own valence band, and would leave the gap if it moved with that edge to HSE06's. By this method, the last hole at a charge of +2 is bound hardly more deeply, if at all, than one that traps itself in the perfect crystal, which gains 1.19 eV with its self-interaction avoided. So it may belong or pass to the host, and that charge may not be stable. The charge −1 is stable by only 0.10 eV, which is within this method's error, so it may not be stable at all. Each charge's spin was chosen at a k-point that splits degenerate levels, and in PBEsol unless another came close there, so a higher one may be the true one. Only its likeliest places were calculated, so a lower one may have been missed. Only the nearest neighbours are listed, so longer bonds may be left out. HSE06 often makes so wide a gap too narrow, by a few tenths of an eV or, in the widest, by over 2 eV, so levels may lie further from one edge or both than is given, and one just inside the true gap may be missed. The edges' error also passes into the formation energies of charged states, and of those with a shallow or localised carrier.", "Another form of this crystal is 5 meV per atom lower, so this one may be unstable to a distortion that this supercell can't hold."]}, "run_times": {"this_property": ["Our DFT code, r²SCAN single point (48 atoms, 15 k-points): 13 s on 16 vCPUs (AMD EPYC).", "Our DFT code, r²SCAN single point, 6 runs (1 k-point): from 29 s (96 atoms) to 89 s (97 atoms, spin-polarised, charged cell) on 4 vCPUs (Intel Xeon), summing to 5.9 min.", "Our DFT code, HSE06 single point (48 atoms, 10 k-points): 2.6 min on 32 vCPUs (AMD EPYC).", "Our DFT code, r²SCAN single point with band energies (48 atoms, 48 k-points, bands at 4 k-points): 21 s on 16 vCPUs (AMD EPYC).", "Our DFT code, r²SCAN DFPT Γ-point phonons, permittivity and Born charges with their ground state (48 atoms, 15 k-points, further k-points of its own for the field's response): 2.3 min on 16 vCPUs (AMD EPYC).", "pydefect, finite-size charge corrections, 17 runs: 2 to 4 s each on 4 vCPUs, summing to 47 s.", "Its runs, timed or not, include those on the perfect crystal, and any on an element, but not those behind its hull of competing phases."]}}